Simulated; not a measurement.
{"formula": "GeSe2", "space_group": "I-42d", "property": "a dopant's or impurity's charge states, levels and formation energy", "of": {"defect": "interstitial H"}, "series": ["Guests between the atoms in GeSe2 (I-42d)", "H between the atoms in different crystals"], "results": {"r²SCAN+rVV10": {"method": {"name": "r²SCAN+rVV10 supercell at one k-point, searched from several starting structures in PBEsol, corrected for its size, and set against HSE06's band edges, with the energies of the states that are stable or nearly so from a larger supercell of 96 atoms", "program": "VASP 6.6.1 for the supercells and the alignment of the band edges, and our DFT code for the host's permittivities, gap in HSE06 and competing phases, with our own scripts for the search, the relaxations and the size correction", "known_error": "As it's run here, this method wasn't tested against measurement for this sort of defect. Formation energies were checked only for 8 interstitial 3d metals in Si, and were 0.43 eV (16%) from measured ones on average, and mostly too low.", "formation_energies": "They are VASP's, all raised by 0.01 eV, which is our DFT code's difference from it on single points at a charge of +1, each with its own elements. That is because VASP's PAW files here are lighter."}, "values": {"host_band_gap_in_HSE06_eV": 2.38, "stable_charges": [1, -1], "transition_levels": [{"charges": "+1/-1", "above_valence_band_eV": 1.45, "below_conduction_band_eV": 0.92}], "formation_energy_with_fermi_level_at_valence_band_top_eV": {"+1": 0.33, "-1": 3.23}, "formation_energy_with_fermi_level_in_mid_gap_eV": 1.51, "growth_for_these_energies": {"favours_the_defect": "most", "chemical_potentials_from_elements_at_0_K_eV": {"H": -0.71}, "in_equilibrium_with": ["H₂ gas at 1000 K and 1 bar"]}}, "bader_charges": {"method": "Bader's partition of r²SCAN+rVV10's density in our DFT code, on VASP's structures and spins, in units of e. They are usually much smaller than formal charges.", "by_the_cell's_charge": {"+1": {"guest": 0.03, "nearest_neighbours": [{"element": "Se", "count": 1, "mean_charge": -0.15, "in_the_perfect_crystal": -0.5}]}, "−1": {"guest": -0.06, "nearest_neighbours": [{"element": "Se", "count": 1, "mean_charge": -0.23, "in_the_perfect_crystal": -0.5}]}}}, "second_code": {"method": "Our DFT code repeated the stable states in r²SCAN+rVV10 as single points on VASP's structures and spins, with its own PAW files and its own energies of the elements. It then searched each for a lower electronic state, with the spin free and the atoms held. The structures, the band edges, any change in a larger supercell and any hydrogen-like estimate are taken from the first calculation, so those aren't checked.", "levels_above_valence_band": {"(+1/−1)": {"VASP_eV": 1.45, "dft_eV": 1.45, "difference_as_percent_of_the_gap": 0.0}}, "formation_energy_from_the_elements_in_mid_gap": {"VASP_eV": 0.8, "dft_eV": 0.8, "difference_as_percent": 1.0}, "search_by_charge": {"+1": "It found no state more than 0.05 eV lower.", "−1": "It found no state more than 0.05 eV lower."}}}, "HSE06": {"method": {"name": "HSE06 supercell at one k-point, with the atoms relaxed from where r²SCAN+rVV10 left them after a search in PBEsol, and corrected for its size, with r²SCAN+rVV10's changes of energy in a larger supercell of 96 atoms", "program": "Our DFT code, after the semilocal runs in VASP 6.6.1, with our own scripts for the search, the relaxations and the size correction", "known_error": "As it's run here, this method wasn't tested against measurement for this sort of defect."}, "values": {"host_band_gap_eV": 2.44, "stable_charges": [1, -1], "transition_levels": [{"charges": "+1/-1", "above_valence_band_eV": 1.56, "below_conduction_band_eV": 0.89}]}}, "DD-RSH-CAM": {"method": {"name": "DD-RSH-CAM supercell at one k-point, with the atoms relaxed from where r²SCAN+rVV10 left them after a search in PBEsol, and corrected for its size, with r²SCAN+rVV10's changes of energy in a larger supercell of 96 atoms", "program": "Our DFT code, after the semilocal runs in VASP 6.6.1, with our own scripts for the search, the relaxations and the size correction", "known_error": "As it's run here, this method wasn't tested against measurement for this sort of defect."}, "values": {"host_band_gap_eV": 2.85, "stable_charges": [1, -1], "transition_levels": [{"charges": "+1/-1", "above_valence_band_eV": 1.8, "below_conduction_band_eV": 1.05}]}}}, "agreement": "The functionals r²SCAN+rVV10, HSE06 and DD-RSH-CAM agree that this defect can turn positive (a donor level) or negative (an acceptor level), and that it is stable at a charge of +1 and −1. A level counts here however deep it is, and needn't dope the crystal. The one level that can be compared is (+1/−1): r²SCAN+rVV10, HSE06 and DD-RSH-CAM put it 61%, 64% and 63% of the way up their gaps, and differ by 3% of the gap. These results aren't independent: the hybrids start from r²SCAN+rVV10's structures and spins, or from each other's, and try no other charge, and r²SCAN+rVV10 takes HSE06's band edges.", "formation_energy_from_the_elements_in_mid_gap": {"about": "The guest comes from its element at 0 K, and any atom that it replaces returns to its own, so no compound limits their chemical potentials. The Fermi level is in the middle of HSE06's gap, and each method has its own lowest charge there. The elements have r²SCAN's structures and magnetic orders in each method, but for weak moments and moves worth under 0.05 eV, and any change that r²SCAN found in a larger supercell is added in each. Unless it's noted otherwise, the r²SCAN and rev-vdW-DF2 values are VASP's, shifted by our DFT code's difference from it on single points in r²SCAN. The HSE06 value comes from the same code and supercells as its levels, with no dispersion forces. The rev-vdW-DF2 value comes from single points in VASP on r²SCAN's structures and spins, at each charge within 0.5 eV of the lowest in r²SCAN. HSE06's and rev-vdW-DF2's formation energies haven't been checked against measurements.", "r²SCAN+rVV10": {"program": "VASP, shifted towards our DFT code", "charge": 1, "energy_eV": 0.8}, "HSE06": {"program": "our DFT code", "charge": 1, "energy_eV": 0.82, "by_charge_with_fermi_level_at_valence_band_top_eV": {"+1": -0.4, "−1": 2.71}}, "rev-vdW-DF2": {"program": "VASP, shifted towards our DFT code", "charge": 1, "energy_eV": 0.71}, "agreement": {"on_the_sign": "they agree", "spread_eV": 0.11, "spread_as_percent_of_the_mean_size": 14}}, "explaining_quantities": {"about": "These are for the first supercell, and the charges that came out stable, except those whose energy is only an estimate. Each functional relaxes from the last one's structure, and stops once it's predicted to gain under 8 meV more (16 in r²SCAN, after its first step), so distances may be a few hundredths of an Å off its own minimum, or still the last one's. One k-point can split bonds that should be equal, by as much as 6% for a soft centre in a narrow gap, and so a splitting of that size doesn't show a real distortion. A guest's move off its site may be false too. Orbitals are Kohn–Sham ones at the supercell's one k-point, which misses the band edges, and count from that functional's own valence-band top with no correction for the cell's charge, so they aren't transition levels. The nearest atoms needn't all be bonded.", "host_band_edges_on_r²SCAN+rVV10's_structure_with_the_mean_potentials_aligned": {"r²SCAN+rVV10": {"valence_band_top_eV": 0.0, "conduction_band_bottom_eV": 1.8}, "HSE06": {"valence_band_top_eV": -0.28, "conduction_band_bottom_eV": 2.09}}, "host_static_permittivity_in_r²SCAN_principal_values": [9.4, 9.4, 10.5], "r²SCAN+rVV10": {"moments_and_shares": "within VASP's atomic spheres", "by_charge": {"+1": {"nearest_atoms_Å": {"Se": [1.49, 2.39], "Ge": [2.9, 3.05]}, "largest_move_of_a_host_atom_Å": 0.18, "the_cell's_moment_μB": 0, "highest_filled_orbital": {"eV": -0.17, "percent_on_the_guest": 0}, "lowest_empty_orbital": {"eV": 1.89, "percent_on_the_guest": 0}}, "-1": {"nearest_atoms_Å": {"Se": [1.53, 2.21, 3.21], "Ge": [2.79]}, "largest_move_of_a_host_atom_Å": 0.56, "the_cell's_moment_μB": 0, "highest_filled_orbital": {"eV": 0.41, "percent_on_the_guest": 3}, "lowest_empty_orbital": {"eV": 2.06, "percent_on_the_guest": 0}}}}, "HSE06": {"moments_and_shares": "Hirshfeld's and Voronoi's, in our DFT code", "by_charge": {"+1": {"nearest_atoms_Å": {"Se": [1.49, 2.45], "Ge": [2.9, 3.04]}, "largest_move_of_a_host_atom_Å": 0.18, "the_cell's_moment_μB": 0, "highest_filled_orbital": {"eV": -0.19, "percent_on_the_guest": 0}, "lowest_empty_orbital": {"eV": 2.52, "percent_on_the_guest": 2}}, "-1": {"nearest_atoms_Å": {"Se": [1.51, 2.26, 3.17], "Ge": [2.76]}, "largest_move_of_a_host_atom_Å": 0.58, "the_cell's_moment_μB": 0, "highest_filled_orbital": {"eV": 0.51, "percent_on_the_guest": 4}, "lowest_empty_orbital": {"eV": 2.71, "percent_on_the_guest": 0}}}}, "DD-RSH-CAM": {"moments_and_shares": "Hirshfeld's and Voronoi's, in our DFT code", "by_charge": {"+1": {"nearest_atoms_Å": {"Se": [1.49, 2.45], "Ge": [2.9, 3.03]}, "largest_move_of_a_host_atom_Å": 0.18, "the_cell's_moment_μB": 0, "highest_filled_orbital": {"eV": -0.2, "percent_on_the_guest": 0}, "lowest_empty_orbital": {"eV": 2.93, "percent_on_the_guest": 2}}, "-1": {"nearest_atoms_Å": {"Se": [1.5, 2.27, 3.17], "Ge": [2.76]}, "largest_move_of_a_host_atom_Å": 0.57, "the_cell's_moment_μB": 0, "highest_filled_orbital": {"eV": 0.6, "percent_on_the_guest": 4}, "lowest_empty_orbital": {"eV": 3.13, "percent_on_the_guest": 0}}}}}, "structure": {"host": {"relaxed_in": "r²SCAN+rVV10", "relaxed_by": "our DFT code", "cell": {"a": 5.793, "c": 9.642}, "sites": [["Ge", "4a", 0, 0, 0], ["Se", "8d", 0.2477, 0.25, 0.125]], "starting_structure": "a calculated one from the Materials Project"}, "defect_in_r²SCAN+rVV10": {"supercell_vectors_Å": [[-11.586, 0.0, 0.0], [0.0, -11.586, 0.0], [-5.793, -5.793, 9.642]], "the_16_nearest_atoms_from_the_guest_by_charge_Å": {"+1": [["Se", -0.17, -1.04, 1.05], ["Se", -0.23, 1.85, -1.49], ["Ge", -1.66, 0.52, 2.32], ["Ge", -1.63, -2.56, -0.33], ["Se", 2.75, -1.02, -1.4], ["Se", -3.01, -1.02, -1.46], ["Se", 2.78, 1.88, 1.03], ["Se", -3.05, 1.84, 0.97], ["Ge", -1.61, 3.33, -0.22], ["Ge", 1.34, -2.47, -2.64], ["Se", -0.08, 1.89, 3.4], ["Se", -0.12, -1.04, -3.84], ["Se", -0.08, -3.94, -1.42], ["Ge", 1.34, 3.27, -2.62], ["Se", 2.78, -1.02, 3.43], ["Se", -3.01, -1.03, 3.46]], "-1": [["Se", 0.95, 1.19, -0.09], ["Se", -1.68, -1.43, -0.02], ["Ge", 2.54, -0.04, 1.17], ["Se", 1.29, -1.42, -2.57], ["Se", 1.27, -1.49, 2.55], ["Se", -1.57, 1.56, -2.45], ["Ge", -3.1, 0.05, 1.19], ["Se", -1.69, 1.45, 2.47], ["Ge", -0.21, 0.01, 3.64], ["Ge", 2.72, -2.82, -1.31], ["Ge", 2.88, 3.08, -0.83], ["Se", 4.1, -1.37, -0.05], ["Ge", -3.14, -2.86, -1.26], ["Ge", -3.07, 2.95, -1.25], ["Se", 1.34, -4.23, -0.03], ["Ge", -0.23, -2.84, -3.7]]}}}, "notes": {"on all the methods": ["Charges from +1 to −1 were calculated, in a supercell of 48 atoms whose images lie 11.6 Å apart. There, at one mean-value k-point, away from Γ, VASP relaxed 45 defect structures with PBEsol, and then, with r²SCAN+rVV10, the best at each charge that the defect held. A relaxation stops, often at its first step in the second functional, once it is predicted to gain under 4 meV more in the first or 8 meV in the second (16 after its first step), and that gain is counted. One that runs out of steps may have up to 50 meV left. The size correction (after Kumagai and Oba) uses a static permittivity of 9.4 to 10.5 by axis. Of the structures in PBEsol, 28 began from random places, at charges of +1, 0 and −1, and one of these came to no usable end. Where PBEsol left other forms near the best there, the lowest few were relaxed in r²SCAN+rVV10 too. Last, three in PBEsol began from the best structure of a nearby charge. That stage, with its finds carried to nearby charges, lowered the first supercell's own state by 0.07 eV at 0.", "Only the nearest neighbours are listed, so longer bonds may be left out.", "Every value leaves out spin–orbit coupling, which in r²SCAN+rVV10 narrows the host's gap by 0.06 eV (4%).", "The host was relaxed with its symmetry kept. On a coarser k-mesh that both codes took, VASP's gap with the supercell's PAW files differs from our DFT code's in HSE06 by +0.000 eV (+0.0%), and in DD-RSH-CAM by −0.019 eV (−0.7%).", "DD-RSH-CAM's share of exact exchange comes from the electronic permittivity in r²SCAN, and wasn't made self-consistent. Fitted to the screening in the random-phase approximation on r²SCAN's bands, its inverse range is 1.19 Å⁻¹.", "The search can still miss a lower structure. In 91 settled defects of a random sample, twelve further random starting structures at each charge that they held lowered the least energy at some Fermi level by over 0.1 eV in 11, in r²SCAN's first supercell. The median of those falls was 0.4 eV (17% of the gap), and the largest 1.9 eV. Counting unstable charges too, 27 of 424 states fell by over 0.1 eV. This record's values include no such further random structures.", "At a charge of 0, the stage with random starts replaced the search's earlier state, for a gain of under 0.5 eV. That earlier state didn't go on to any larger supercell or hybrid, where it could be the lower. ", "To scale any error here, 0.1 eV is 4.2% of this crystal's gap in HSE06. The tests and other runs of ours that the methods' notes cite mostly used earlier builds of the programs."], "on r²SCAN+rVV10": ["Aligned by the mean electrostatic potential, HSE06's valence-band top lies 0.28 eV below r²SCAN+rVV10's, and its conduction-band bottom 0.29 eV above r²SCAN+rVV10's, whose gap is 1.80 eV with the supercell's settings. Unless it is said below, a deep level stays put while those edges move, so its depth changes by that edge's shift.", "With r²SCAN+rVV10, VASP also relaxed the states that are stable or nearly so in a larger supercell, of 96 atoms whose images lie 15.1 Å apart, and corrected them likewise. That changed their energies by +0.01 eV at +1, −0.02 eV at 0, −0.03 eV at 0 with the electron trapped and +0.03 eV at −1. The results include those changes, while the structures and the relaxation that follows a capture are the first cell's. Any other charge takes the change of the nearest one that was repeated without a trapped carrier. Counting from the valence-band top, the first cell alone gave (+1/−1) at 1.44 eV.", "The level (+1/−1) takes more than one electron at once (negative U), and there the charge 0 lies 0.14 eV higher with its electron self-trapped (and its self-interaction taken out).", "At a charge of +1, it has 1 Se at 1.49 Å. At a charge of −1, it has 1 Se at 1.53 Å.", "The following capture's numbers are only for information, and aren't settled, since one of its two states is never stable. At a charge of 0 the defect can capture a hole from the valence-band top, which frees 1.59 eV. The atoms then move, by 6.9 amu^½ Å in mass-weighted distance, and give 0.66 eV to phonons, so the emission peaks at 0.93 eV. Of that relaxation, 0.06 eV is the correction for the cell's size, mostly for the ions' polarisation beyond it. The motion and its forces are only those within the cell. By the forces that set off that motion, the phonons' mean energy is 19 meV, and so the Huang–Rhys factor is 34. That makes the band 0.27 eV wide at half its height in the cold, and 0.45 eV at 300 K. The two states' parabolas cross 0.33 eV up, which is the classical barrier to capture without light. Any error in HSE06's gap passes into these energies. This capture is at the level (+1/0), 1.59 eV above the valence-band top and 0.78 eV below the conduction-band bottom. That isn't among the levels above, since the state at a charge of 0 misses being stable by 0.14 eV where it comes nearest. In that state the electron traps itself. 28% of its orbital is on one Ge, with 54% in all on four Se nearby. The Ge's 4 bonds to Se, of 2.35 to 2.50 Å, lengthen by between 0.08 and 0.31 Å. The Ge moves 0.21 Å relative to those neighbours.", "H is bonded at −1 as it is at +1, so it isn't a hydride there, and the two electrons are on the host.", "With the Fermi level at the valence-band top, the formation energy is 1.92 eV at a charge of 0. By these runs that charge is never stable.", "H₂ is taken as no richer than at 1000 K and 1 bar, and all else is at 0 K.", "The chemical potentials rest on energies at 0 K in r²SCAN+rVV10, by our DFT code, of the elements, the host and any competing phases, each relaxed within its symmetry and searched for lower magnetic states in small cells. Those phases were picked from lists of known and predicted crystals by earlier calculations and learned potentials' estimates, so one may have been missed. Unmeasured cells that seem to be only the host with a little of the guest weren't counted."], "on HSE06": ["Our DFT code then relaxed the perfect cell and four of the defect's structures in HSE06, on the same lattice but without dispersion forces. The perfect cell's atoms moved by up to 0.02 Å, which gained 0.05 eV, and the defect's structures were given the same moves beforehand. The valence-band top and the gap of 2.44 eV are HSE06's by our DFT code for the crystal's own cell, whose atoms were relaxed likewise, but on a k-mesh and with its symmetry kept. That widened the gap by 0.07 eV.", "At each structure's end our DFT code searched for a lower electronic state, with the net spin free. The atoms were held in that search, so it can miss a state that is lower only once they have moved. For the states that count it found none more than 0.03 eV lower.", "With r²SCAN+rVV10, VASP also relaxed the states that are stable or nearly so in a larger supercell, of 96 atoms whose images lie 15.1 Å apart, and corrected them likewise. That changed their energies by +0.01 eV at +1, −0.03 eV at 0 and +0.03 eV at −1. HSE06 wasn't run in that cell, and its energies at those charges are given the same changes. Any other charge takes the change of the nearest one that was repeated without a trapped carrier. Where its own electron is spread and not trapped, that state takes the change of the one without it.", "As the Fermi level rises through the gap, the defect's charge goes from +1 to −1. (+1/−1) lies 1.56 eV above the valence-band top and 0.89 eV below the conduction-band bottom. It takes more than one electron at once (negative U), and there the charge 0 lies 0.19 eV higher.", "Counting from the valence-band top, the study from r²SCAN+rVV10's energies, in HSE06's gap of 2.38 eV on r²SCAN's structure, has (+1/−1) at 1.45 eV.", "At a charge of +1, it has 1 Se at 1.49 Å. At a charge of −1, it has 1 Se at 1.51 Å.", "The defect's own relaxation in HSE06 gained 0.02 eV at +1, 0.02 eV at 0 and 0.02 eV at −1.", "From H₂ gas at 1000 K and 1 bar, whatever else that would form, H⁺ costs 0.31 eV with the Fermi level at the valence-band top.", "The following capture's numbers are only for information, and aren't settled, since one of its two states isn't counted as stable. At a charge of −1 the defect can capture a hole from the valence-band top, which frees 1.37 eV. The atoms then rearrange, by 6.2 amu^½ Å in mass-weighted distance, and give 0.61 eV to phonons, so the emission peaks at 0.76 eV. Of that relaxation, 0.04 eV is the correction for the cell's size, mostly for the ions' polarisation beyond it. The motion and its forces are only those within the cell. An atom moves by 1.5 Å or more, even to the nearest copy of the final structure. By the forces that set off that motion, the phonons' mean energy is 24 meV, and so the Huang–Rhys factor is 25. That makes the band 0.29 eV wide at half its height in the cold, and 0.43 eV at 300 K. The two states' parabolas cross 0.24 eV up, which is the classical barrier to capture without light. Any error in HSE06's gap passes into these energies. This capture is at the level (0/−1), 1.37 eV above the valence-band top and 1.08 eV below the conduction-band bottom. That isn't among the levels above, since the state at a charge of 0 misses being stable by 0.19 eV where it comes nearest. In that state, with one unpaired electron and 75% of the atoms' spin on one Ge and three Se, it has 1 Se at 1.47 Å.", "HSE06 often makes so wide a gap too narrow, by a few tenths of an eV or, in the widest, by over 2 eV, so levels may lie further from one edge or both than is given, and one just inside the true gap may be missed."], "on DD-RSH-CAM": ["Our DFT code then relaxed the perfect cell and four of the defect's structures in DD-RSH-CAM, on the same lattice but without dispersion forces. The perfect cell's atoms moved by up to 0.02 Å, which gained 0.07 eV, and the defect's structures were given the same moves beforehand. The valence-band top and the gap of 2.85 eV are DD-RSH-CAM's by our DFT code for the crystal's own cell, whose atoms were relaxed likewise, but on a k-mesh and with its symmetry kept. That widened the gap by 0.09 eV. DD-RSH-CAM's share of exact exchange falls from 100% at short range to 14% at long range, which is the inverse of the crystal's electronic permittivity, and is half way between at 0.4 Å.", "At each structure's end our DFT code searched for a lower electronic state, with the net spin free. The atoms were held in that search, so it can miss a state that is lower only once they have moved. For the states that count it found none more than 0.03 eV lower.", "With r²SCAN+rVV10, VASP also relaxed the states that are stable or nearly so in a larger supercell, of 96 atoms whose images lie 15.1 Å apart, and corrected them likewise. That changed their energies by +0.01 eV at +1, −0.03 eV at 0 and +0.03 eV at −1. DD-RSH-CAM wasn't run in that cell, and its energies at those charges are given the same changes. Any other charge takes the change of the nearest one that was repeated without a trapped carrier. Where its own electron is spread and not trapped, that state takes the change of the one without it.", "As the Fermi level rises through the gap, the defect's charge goes from +1 to −1. (+1/−1) lies 1.80 eV above the valence-band top and 1.05 eV below the conduction-band bottom. It takes more than one electron at once (negative U), and there the charge 0 lies 0.20 eV higher.", "Counting from the valence-band top, the study from r²SCAN+rVV10's energies, in HSE06's gap of 2.4 eV, has (+1/−1) at 1.45 eV. That puts (+1/−1) 0.92 eV below HSE06's conduction-band bottom.", "At a charge of +1, it has 1 Se at 1.49 Å. At a charge of −1, it has 1 Se at 1.50 Å.", "The defect's own relaxation in DD-RSH-CAM gained 0.01 eV at +1, 0.01 eV at 0 and 0.03 eV at −1.", "From H₂ gas at 1000 K and 1 bar, whatever else that would form, H⁺ costs 0.10 eV with the Fermi level at the valence-band top.", "The following capture's numbers are only for information, and aren't settled, since one of its two states isn't counted as stable. At a charge of −1 the defect can capture a hole from the valence-band top, which frees 1.60 eV. The atoms then rearrange, by 6.1 amu^½ Å in mass-weighted distance, and give 0.61 eV to phonons, so the emission peaks at 0.99 eV. Of that relaxation, 0.04 eV is the correction for the cell's size, mostly for the ions' polarisation beyond it. The motion and its forces are only those within the cell. An atom moves by 1.5 Å or more, even to the nearest copy of the final structure. By the forces that set off that motion, the phonons' mean energy is 24 meV, and so the Huang–Rhys factor is 25. That makes the band 0.29 eV wide at half its height in the cold, and 0.43 eV at 300 K. The two states' parabolas cross 0.40 eV up, which is the classical barrier to capture without light. Any error in DD-RSH-CAM's gap passes into these energies. This capture is at the level (0/−1), 1.60 eV above the valence-band top and 1.25 eV below the conduction-band bottom. That isn't among the levels above, since the state at a charge of 0 misses being stable by 0.20 eV where it comes nearest. In that state, with one unpaired electron and 65% of the atoms' spin on one Ge and two Se, it has 1 Se at 1.45 Å."]}, "run_times": ["HSE06 single point, with a search for lower states, in our DFT code, 2 runs (48 to 49 atoms): 424 to 490 s each on 8 vCPUs (AMD EPYC).", "HSE06 relaxation, with a search for lower states, in our DFT code, 6 runs (48 to 49 atoms): 296 to 2,995 s each on 8 vCPUs (AMD EPYC, Intel Xeon).", "HSE06 band edges of the host in our DFT code, 2 runs (6 atoms): 25 to 43 s each on 16 vCPUs (AMD EPYC).", "HSE06 relaxation of the host's own cell in our DFT code (6 atoms): 11 s on 8 vCPUs (AMD EPYC).", "DD-RSH-CAM single point, with a search for lower states, in our DFT code, 2 runs (48 to 49 atoms): 566 to 1,794 s each on 8 vCPUs (AMD EPYC, Intel Xeon).", "DD-RSH-CAM relaxation, with a search for lower states, in our DFT code, 6 runs (48 to 49 atoms): 573 to 4,276 s each on 8 vCPUs (AMD EPYC, Intel Xeon).", "DD-RSH-CAM band edges of the host in our DFT code, 2 runs (6 atoms): 38 to 57 s each on 16 vCPUs (AMD EPYC, Intel Xeon).", "DD-RSH-CAM relaxation of the host's own cell in our DFT code (6 atoms): 17 s on 8 vCPUs (AMD EPYC).", "HSE06 single point of a reference in our DFT code (2 atoms): 5 s on 8 vCPUs (AMD EPYC).", "DD-RSH-CAM single point of a reference in our DFT code (2 atoms): 17 s on 8 vCPUs (Intel Xeon).", "r²SCAN+rVV10 single point, with a search for lower states, in our DFT code, 3 runs (48 to 49 atoms): 120 to 191 s each on 8 vCPUs (Intel Xeon).", "r²SCAN+rVV10 single point of a reference in our DFT code (2 atoms): 4 s on 8 vCPUs (AMD EPYC)."]}